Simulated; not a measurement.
{"formula": "Rb3U2PuTe6", "space_group": "C2/m", "property": "effective masses", "method": {"name": "r²SCAN+rVV10 without spin–orbit coupling or phonons, as the bare bands' conductivity masses, averaged over each edge's carriers at 300 K", "program": "The DFT code and BoltzTraP2 26.3.1", "known_error": "We have no test on magnets or on bands as narrow as its holes', whose masses depend strongly on the functional, and whose real carriers often hop as small polarons."}, "notes": ["A carrier's mass is the harmonic mean over directions.", "The distance to the next band is the least at one k-point, among the states within 0.1 eV of the edge.", "The moments are held in their order, which a real crystal may have lost at 300 K. Another order, even of nearly the same energy, can halve or double a heavy mass.", "Values are capped at 50 mₑ. A heavier mass is only rough, and the interpolation's noise can make it far too light.", "The magnetic cell is 4 times as large as the crystal's primitive cell. That folds the bands, so the next band can be the same one, brought from another wavevector.", "In reality an actinide's 5f bands are much changed by spin–orbit coupling and by correlation, which are left out, so the figures for any edge that is made of them are only a rough guide.", "The remaining notes are on the crystal's structure and ground state.", "A partly filled 5f shell has several states in r²SCAN, and a calculation can end in one that is up to 0.1 eV per atom above the lowest, with another gap and another ranking of the magnetic orders.", "The ground state's moments on uranium and plutonium are the spins alone, without the orbital moments that spin–orbit coupling brings. The real moments on uranium and plutonium, and their order, may be quite different, or they may vanish.", "Spin–orbit coupling, which is left out, splits the 5f bands of uranium and plutonium, and may change the band gap markedly.", "r²SCAN+rVV10 can choose the wrong magnetic order, or give one to a crystal that really has none."], "caution": "Some of these results are doubtful; see the notes after them.", "structure": {"cell": {"a": 8.012, "b": 13.758, "c": 8.839, "beta": 107.32}, "sites": [["Rb", "2a", 0, 0, 0], ["Rb", "4g", 0, 0.334, 0], ["U", "4h", 0, 0.167, 0.5], ["Pu", "2d", 0, 0.5, 0.5], ["Te", "4i", 0.2337, 0, 0.706], ["Te", "8j", 0.2361, 0.3335, 0.7069]], "relaxed_in": "r²SCAN+rVV10", "starting_structure": "a calculated one from the Alexandria database"}, "values": {"electron_mass_mₑ": 2.1, "electron_masses_by_direction_mₑ": {"along b": 0.69, "at 17° from [101]": "over 50", "at 11° from [10−1]": "over 50"}, "electron_density_of_states_mass_mₑ": 6.9, "effective_density_of_conduction_states_at_300_K_per_cm3": 4.6e+20, "distance_to_the_next_conduction_band_of_its_spin_eV": 0.0, "hole_mass_mₑ": "over 50", "hole_masses_by_direction_mₑ": {"along b": 26, "along a": "over 50", "normal to the ab plane": "over 50"}, "hole_density_of_states_mass_mₑ": 14, "effective_density_of_valence_states_at_300_K_per_cm3": 1.3e+21, "distance_to_the_next_valence_band_of_its_spin_eV": 0.0}, "ground_state": {"method": "r²SCAN+rVV10", "program": "dft", "energy_above_hull_meV_per_atom": 0, "magnetic_order": "antiferromagnetic"}, "notes_on_the_results": {"notes": ["Electrons: 0.69 mₑ along b, 150 at 17° from [101] and over 720 at 11° from [10−1], with a harmonic mean of 2.05. Their density-of-states mass, with all bands and valleys, is 6.95 mₑ. At the edge's own wavevector, the next band of its spin lies 0.03 eV higher. Among the states within 0.1 eV of the edge, that vertical distance falls to zero.", "Holes: 26.4 mₑ along b, 330 along a and 1700 normal to the ab plane, with a harmonic mean of 72. Their density-of-states mass, with all bands and valleys, is 14.2 mₑ. At the edge's own wavevector, the next band of its spin lies 0.01 eV lower. Among the states within 0.1 eV of the edge, that vertical distance falls to zero.", "The gap of these bands, 0.27 eV, is well under HSE06's, 1.35, so their edges may be other states than the real ones, or have other shapes.", "The remaining notes are on the crystal's structure and ground state.", "In r²SCAN+rVV10, a gap as narrow as this crystal's is often half the real one, or less."]}, "run_times": {"this_property": ["r²SCAN+rVV10 single point with band energies, with its SCF unconverged, 22 runs (48 atoms, 36 k-points, spin-polarised): from 14 min (bands at 127 k-points) to 1.7 h (bands at 113 k-points) on 16 vCPUs, summing to 17 h.", "r²SCAN+rVV10 single point with band energies, 11 runs (48 atoms, 36 k-points, spin-polarised): from 42 min (bands at 13 k-points) to 1.9 h (bands at 113 k-points) on 32 vCPUs, summing to 16 h.", "BoltzTraP2, band interpolation and Boltzmann transport (48 atoms, 38 bands, 604 irreducible k-points): 16 s on 4 vCPUs (AMD EPYC).", "Together these used 787 vCPU-hours."]}}